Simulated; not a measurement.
{"step": "CH2C* → CHC* + H*", "face": "CsCl-type RuSi(110)", "about": "Part of a network of reactions for the thermal atomic layer deposition of RuSi on itself. The slab was cut from the crystal at rev-vdW-DF2's lattice (a = 2.931 Å), and is 6.3 Å thick, with its lowest 50% of atoms held and Ru and Si outermost. In rev-vdW-DF2 it had the lowest surface energy of 8 endings of 5 low-index faces that aren't polar, each in its smallest cell, at chemical potentials midway between those of the film's equilibria with its two neighbouring solids. In rev-vdW-DF2's tests of this slab with Cl, CO and an adatom, a finer k-mesh than the energies' moved an energy of adsorption by up to 0.03 eV (1.5%), a wider cell (where the site was the same) by 0.02 eV (1.1%), and more held layers by 0.04 eV (2.2%), where the percentages are of those energies' mean size. The film is taken to be this form of the crystal, though it may grow in another, or be amorphous.", "method": "Plane-wave PAW DFT in our DFT code. rev-vdW-DF2 made the structures and vibrations, from starts that learned potentials proposed, and r²SCAN+rVV10, optB88-vdW and RPBE are single points on those structures. optB88-vdW is close kin to rev-vdW-DF2, so their agreement shows little, and RPBE has no dispersion, so it binds large fragments too weakly. A star marks what is adsorbed. Each fragment is alone in its cell on a clean face, where a film that grows is crowded and rough. Energies are electronic, with no zero-point energy unless they say so. The slab is Ru32Si32, with its lowest 32 atoms held, in a cell of 0.97 nm² by 22.5 Å, with a dipole correction. Its k-mesh is 2×2 shifted for structures and 3×3 for energies, which are extrapolated from a Gaussian smearing of 0.2 eV. Each energy had a search for lower electronic states. rev-vdW-DF2's also tested for a magnet, and the other methods have spin only where it found one. Wavenumbers are with the slab held still, so by the reduced mass the stretch of a bond to one of its atoms is too low, by up to about half where that atom is much the lighter. Reactants and products are each at their lowest found, and apart, from runs that aren't among those timed here. Atoms count as bonded within 1.22 times the sum of their covalent radii plus 0.1 Å, and hollows of different stacking aren't told apart.", "search": "The learned potential PET-MAD began 18 scans and 40 guesses with the bonds half made, and refined the lowest, which it also tried at 24 other places. Another learned potential climbed from 32 copies of the lowest tops. DFT tried 2 of the lowest paths, and a lower one may exist. Moves between sites and conformers are taken to be faster than the step. One calculator jumped between all these structures, which is the likely cause of any warning on its trajectory's energy.", "known_errors": ["Against 15 barriers of small molecules on Ru, Rh, Ir and NiAl, derived from measurements (three are those of functionals that match molecular beams, one of them RPBE), the mean absolute error was 0.41 eV (46% of the mean size) in rev-vdW-DF2, 0.50 (55%) in r²SCAN+rVV10, 0.35 (39%) in optB88-vdW and 0.16 (18%) in RPBE. On average rev-vdW-DF2 put the 7 from the gas 0.56 eV (77%) too low, the 5 splittings on the surface 0.29 eV (31%) too low and the 3 recombinations 0.28 eV (22%) too high. In rev-vdW-DF2, 29 differences between them of over 0.2 eV (0.87 on average) were 58% off, and 86% had the right sign. So rev-vdW-DF2 missed our pass mark (0.2 eV and 25%, with differences under 50% off and 85% right in sign). RPBE met it. Trends between faces are barely tested. No measured case had a halogen, a precursor or a large ligand, or was on Mo or a silicide.", "A random 162 steps were searched again on PET-MAD alone, about three times as hard and from another seed. In rev-vdW-DF2 its top was over 0.1 eV lower (about 14% of a typical barrier) in 24, and that much higher in 11. Only 10 of the lower ones were converged saddles that lead to the products, and those were at most 0.5 eV lower.", "As a test of the program alone, VASP made r²SCAN+rVV10 single points on the same structures for 1099 steps of smaller fragments without spin. Its barriers differed from our DFT code's by a mean 0.004 eV (0.6% of their mean size), and by at most 0.03."], "outcome": "The top is a saddle that was converged on DFT's forces, with a negative curvature along its mode. DFT relaxations from its two sides gave the structures before and after it. Those could stop at 0.05 eV/Å, so either may be a shelf and no true minimum.", "top_above_the_reactants_eV": {"rev-vdW-DF2": 1.44, "r²SCAN+rVV10": 1.44, "optB88-vdW": 1.54, "RPBE": 1.51, "range": "0.10 eV, 7% of their mean size (0.10 eV without RPBE)"}, "reaction_energy_eV": {"rev-vdW-DF2": 0.85, "r²SCAN+rVV10": 0.84, "optB88-vdW": 0.92, "RPBE": 0.91, "range": "0.08 eV, 9% of their mean size (0.08 eV without RPBE)", "signs": "agree"}, "rates": {"about": "By transition-state theory, at kT/h over the highest in free energy of the top and the two sides, with no tunnelling, diffusion or count of equivalent paths. Where two fragments meet, a constant is per site, and is to be multiplied by both coverages. The adsorbate's atoms vibrate harmonically on a rigid slab, with imaginary modes and those under 50 cm⁻¹ raised to that, which understates the entropy of what is loosely bound.", "°C": [200, 300, 400], "forward": {"rev-vdW-DF2_zero_point_change_to_the_top_eV": -0.17, "rev-vdW-DF2_prefactor_over_the_top_at_300_°C_per_s": "1.4e+13", "log10_rate_constant_per_s": {"rev-vdW-DF2": [-0.5, 2.0, 3.7], "r²SCAN+rVV10": [-0.5, 2.0, 3.7], "optB88-vdW": [-1.6, 1.1, 2.9], "RPBE": [-1.3, 1.3, 3.2], "range": [1.1, 0.9, 0.8], "range_without_RPBE": [1.1, 0.9, 0.8]}}, "backward": {"rev-vdW-DF2_zero_point_change_to_the_top_eV": 0.0, "rev-vdW-DF2_prefactor_over_the_top_at_300_°C_per_s": "4.0e+12", "log10_rate_constant_per_s": {"rev-vdW-DF2": [6.3, 7.4, 8.2], "r²SCAN+rVV10": [6.2, 7.3, 8.1], "optB88-vdW": [5.9, 7.1, 7.9], "RPBE": [6.2, 7.3, 8.1], "range": [0.4, 0.3, 0.3], "range_without_RPBE": [0.4, 0.3, 0.3]}}}, "in_rev-vdW-DF2": {"apart": {"CH2C*": "C to 2 Ru and 1 Si; C to 1 Ru", "CHC*": "C to 2 Ru and 1 Si; C to 2 Ru", "H*": "H to 1 Ru"}, "along_the_path": {"before": {"eV_against_the_top_on_the_structures_mesh": -1.42, "parting_C2–H3_Å": 1.09, "bonded": "C to 2 Ru and 1 Si; C to 1 Ru"}, "top": {"eV_against_the_top_on_the_structures_mesh": 0.0, "parting_C2–H3_Å": 1.62, "bonded": "C to 2 Ru and 1 Si; C to 2 Ru; H to 1 Ru"}, "after": {"eV_against_the_top_on_the_structures_mesh": -0.31, "parting_C2–H3_Å": 2.62, "bonded": "C to 2 Ru and 1 Si; C to 2 Ru; H to 1 Ru"}}, "at_the_top": {"bonds_to_the_slab_Å": {"C1–Si(s)": [1.79], "C1–Ru(s)": [2.16, 2.2], "C2–Ru(s)": [2.24, 2.27], "H3–Ru(s)": [1.68]}, "own_bonds_Å": {"C1–C2": 1.33, "C2–H4": 1.09}, "bader_charge_e": -1.1, "bader_charges_e": {"C1": -0.97, "C2": -0.21, "H3": -0.06, "H4": 0.14}, "work_function_eV": {"clean": 5.14, "with_it": 4.69}, "d_band_centre_of_the_bonded_atoms_when_clean_eV": -1.33, "largest_move_of_a_slab_atom_Å": 0.35, "wavenumbers_cm-1": "742i 216 314 337 418 479 543 736 969 1540 1808 3144", "structure_Å": "C1 0.00 0.00 1.15; C2 -0.96 0.71 1.74; H3 -0.68 2.28 1.53; H4 -1.34 0.86 2.75; Si(s) 1.12 -0.75 -0.03; Ru(s) -1.76 -0.35 -0.06; Ru(s) -0.08 1.88 0.02"}}, "run_times": ["a search for a fragment's poses with the learned potential PET-MAD (68 atoms): 182 s on 16 vCPUs (Intel Xeon).", "a search for a step's saddles with the learned potential PET-MAD (68 atoms): 256 s on 16 vCPUs (AMD EPYC).", "rev-vdW-DF2 search for a saddle and its ends in our DFT code, with the learned potential PET-MAD choosing the steps (68 atoms): 552 s on 16 vCPUs (AMD EPYC).", "rev-vdW-DF2 relaxation of a slab in our DFT code (64 atoms): 22 s on 16 vCPUs (AMD EPYC).", "rev-vdW-DF2 single point on a slab in our DFT code, with a search for lower electronic states, 3 runs (64 to 68 atoms): 13 to 184 s each on 16 vCPUs (AMD EPYC).", "r²SCAN+rVV10 single point on a slab in our DFT code, with a search for lower electronic states, 2 runs (64 to 68 atoms): 57 to 86 s each on 16 vCPUs (AMD EPYC).", "optB88-vdW single point on a slab in our DFT code, with a search for lower electronic states, 2 runs (64 to 68 atoms): 25 to 29 s each on 16 vCPUs (AMD EPYC).", "RPBE single point on a slab in our DFT code, with a search for lower electronic states, 2 runs (64 to 68 atoms): 15 to 30 s each on 16 vCPUs (AMD EPYC).", "searches for saddles and their ends with a learned potential, and not DFT (68 atoms): 18 s on one shared H100.", "rev-vdW-DF2 force constants of an adsorbate by finite differences in our DFT code (68 atoms): 222 s on 16 vCPUs (AMD EPYC)."]}